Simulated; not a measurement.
{"formula": "MoSi2", "space_group": "P6_222", "property": "a dopant's or impurity's charge states, levels and formation energy", "of": {"defect": "interstitial Ar"}, "series": ["Guests between the atoms in MoSi2 (P6_222)", "Ar between the atoms in different crystals"], "results": {"r²SCAN": {"method": {"name": "r²SCAN supercell at one k-point, searched from several starting structures in PBEsol, with more supplied afterwards, corrected for its size, and set against HSE06's band edges, with the energies of the states that are stable or nearly so from a larger supercell of 162 atoms at four k-points", "program": "VASP 6.6.1 for the supercells and the alignment of the band edges, and our DFT code for the host's permittivities, gap in HSE06 and competing phases, with our own scripts for the search, the relaxations and the size correction", "known_error": "As it's run here, against 10 measured levels of interstitials (all in Si or Ge), this method was 0.08 eV off on average, or 7% of the gap (18% at worst), where guessing mid-gap is 27% off. Any that it didn't find in the gap (2) count as at its edge. That passed our mark. For impurities of all sorts it missed our pass mark in Ge, since it lacked over a fifth of the levels and it often mistook the change from one guest to another: 29 levels were 24% of the gap off on average, and mostly too high. The tests of the method as it's run here weren't blind: the calculation, and our rules for which values count, were refined after results on those cases had been seen, though nothing was fitted to them. Formation energies were checked only for 8 interstitial 3d metals in Si, and were 0.43 eV (16%) from measured ones on average, and mostly too low.", "formation_energies": "They are VASP's, all lowered by 0.10 eV, which is our DFT code's difference from it on single points at a charge of −2, each with its own elements. That is because VASP's PAW files here are lighter."}, "values": {"host_band_gap_in_HSE06_eV": 0.54, "stable_charges": [0, -2], "further_charges_may_be_stable": true, "transition_levels": [{"charges": "0/-2", "above_valence_band_eV": 0.2, "below_conduction_band_eV": 0.33}], "formation_energy_with_fermi_level_at_valence_band_top_eV": {"0": 14.88, "-2": 15.29}, "formation_energy_with_fermi_level_in_mid_gap_eV": 14.75, "growth_for_these_energies": {"favours_the_defect": "most", "chemical_potentials_from_elements_at_0_K_eV": {"Ar": 0.0}, "in_equilibrium_with": ["elemental Ar"]}}, "bader_charges": {"method": "Bader's partition of r²SCAN's density in our DFT code, on VASP's structures and spins, in units of e. They are usually much smaller than formal charges.", "doubt": "For this defect, or for many in silicon, our DFT code warned of the partition, or left some electrons in basins without a nucleus. So all these charges may be far off.", "by_the_cell's_charge": {"+2": {"guest": -0.42, "nearest_neighbours": [{"element": "Mo", "count": 2, "mean_charge": 0.2}, {"element": "Si", "count": 5, "in_the_perfect_crystal": -0.09}]}, "0": {"guest": -0.39, "nearest_neighbours": [{"element": "Mo", "count": 2, "mean_charge": 0.12}, {"element": "Si", "count": 5, "in_the_perfect_crystal": -0.09}]}, "−2": {"guest": -0.24, "nearest_neighbours": [{"element": "Mo", "count": 5, "mean_charge": 0.12}, {"element": "Si", "count": 9, "mean_charge": -0.08, "in_the_perfect_crystal": -0.09}]}, "−4": {"nearest_neighbours": [{"element": "Mo", "count": 5, "mean_charge": 0.08}, {"element": "Si", "count": 9, "mean_charge": 0.01, "in_the_perfect_crystal": -0.09}]}}}, "second_code": {"method": "Our DFT code repeated the stable states in r²SCAN as single points on VASP's structures and spins, with its own PAW files and its own energies of the elements. It then searched each for a lower electronic state, with the spin free and the atoms held. The structures, the band edges, any change in a larger supercell and any hydrogen-like estimate are taken from the first calculation, so those aren't checked.", "formation_energy_from_the_elements_in_mid_gap": {"VASP_eV": 14.85, "dft_eV": 14.75, "difference_as_percent": -0.7}, "search_by_charge": {"+2": "It found no state more than 0.05 eV lower.", "0": "It found no state more than 0.05 eV lower.", "−2": "It found no state more than 0.05 eV lower.", "−4": "It found no state more than 0.05 eV lower."}}}, "HSE06": {"method": {"name": "HSE06 supercell at one k-point, with the atoms relaxed from where r²SCAN left them after a search in PBEsol, and from the structures that were supplied afterwards, and corrected for its size, with r²SCAN's changes of energy in a larger supercell of 162 atoms at four k-points", "program": "Our DFT code, after the semilocal runs in VASP 6.6.1, with our own scripts for the search, the relaxations and the size correction", "known_error": "As it's run here, against 9 measured levels of interstitials (all in Si or Ge), this method was 0.13 eV off on average, or 12% of the gap (28% at worst), where guessing mid-gap is 26% off. Any that it didn't find in the gap (2) count as at its edge. That missed our pass mark, since it lacked over a fifth of the levels. It gave no value for 1 more. For impurities of all sorts it missed our pass mark in Ge, since it lacked over a fifth of the levels and it often mistook the change from one guest to another: 30 levels were 24% of the gap off on average, and mostly too high. The tests of the method as it's run here weren't blind: the calculation, and our rules for which values count, were refined after results on those cases had been seen, though nothing was fitted to them."}, "values": {"host_band_gap_eV": 0.54, "stable_charges": null, "transition_levels": [{"charges": "+2/0", "above_valence_band_eV": null, "below_conduction_band_eV": null}, {"charges": "0/-2", "above_valence_band_eV": null, "below_conduction_band_eV": null}, {"charges": "-2/-4", "above_valence_band_eV": null, "below_conduction_band_eV": null}]}}, "DD-RSH-CAM": {"method": {"name": "DD-RSH-CAM supercell at one k-point, with the atoms relaxed from where r²SCAN left them after a search in PBEsol, and from the structures that were supplied afterwards, and corrected for its size, with r²SCAN's changes of energy in a larger supercell of 162 atoms at four k-points", "program": "Our DFT code, after the semilocal runs in VASP 6.6.1, with our own scripts for the search, the relaxations and the size correction", "known_error": "As it's run here, against 9 measured levels of interstitials (all in Si or Ge), this method was 0.23 eV off on average, or 20% of the gap (54% at worst), and mostly too high, where guessing mid-gap is 26% off. Any that it didn't find in the gap (2) count as at its edge. That missed our pass mark, since it lacked over a fifth of the levels. It gave no value for 1 more. For impurities of all sorts it missed our pass mark in Ge, since it lacked over a fifth of the levels and it often mistook the change from one guest to another: 30 levels were 23% of the gap off on average, and mostly too high. The tests of the method as it's run here weren't blind: the calculation, and our rules for which values count, were refined after results on those cases had been seen, though nothing was fitted to them."}, "values": {"host_band_gap_eV": 0.36, "stable_charges": null, "transition_levels": [{"charges": "+2/0", "above_valence_band_eV": null, "below_conduction_band_eV": null}, {"charges": "0/-2", "above_valence_band_eV": null, "below_conduction_band_eV": null}, {"charges": "-2/-4", "above_valence_band_eV": null, "below_conduction_band_eV": null}]}}}, "formation_energy_from_the_elements_in_mid_gap": {"about": "The guest comes from its element at 0 K, and any atom that it replaces returns to its own, so no compound limits their chemical potentials. The Fermi level is in the middle of HSE06's gap, and each method has its own lowest charge there. The elements have r²SCAN's structures and magnetic orders in each method, but for weak moments and moves worth under 0.05 eV, and any change that r²SCAN found in a larger supercell is added in each, unless the notes on HSE06 say otherwise. Unless it's noted otherwise, the r²SCAN and rev-vdW-DF2 values are VASP's, shifted by our DFT code's difference from it on single points in r²SCAN. The HSE06 value comes from the same code and supercells as its levels, with no dispersion forces. The rev-vdW-DF2 value comes from single points in VASP on r²SCAN's structures and spins, at each charge within 0.5 eV of the lowest in r²SCAN. HSE06's and rev-vdW-DF2's formation energies haven't been checked against measurements.", "r²SCAN": {"program": "VASP, shifted towards our DFT code", "charge": -2, "energy_eV": 14.75}, "HSE06": {"no_value": "It isn't settled in this method."}, "rev-vdW-DF2": {"program": "VASP, shifted towards our DFT code", "charge": -2, "energy_eV": 14.03}, "agreement": {"on_the_sign": "they agree", "spread_eV": 0.72, "spread_as_percent_of_the_mean_size": 5}}, "explaining_quantities": {"about": "These are for the first supercell, and the charges that came out stable, except those whose energy is only an estimate. Each functional relaxes from the last one's structure, and stops once it's predicted to gain under 8 meV more (16 in r²SCAN, after its first step), so distances may be a few hundredths of an Å off its own minimum, or still the last one's. One k-point can split bonds that should be equal, by as much as 6% for a soft centre in a narrow gap, and so a splitting of that size doesn't show a real distortion. A guest's move off its site may be false too. Orbitals are Kohn–Sham ones at the supercell's one k-point, which misses the band edges, and count from that functional's own valence-band top with no correction for the cell's charge, so they aren't transition levels. The nearest atoms needn't all be bonded.", "host_band_edges_on_r²SCAN's_structure_with_the_mean_potentials_aligned": {"r²SCAN": {"valence_band_top_eV": 0.0, "conduction_band_bottom_eV": 0.16}, "HSE06": {"valence_band_top_eV": -0.21, "conduction_band_bottom_eV": 0.32}}, "host_static_permittivity_in_r²SCAN_principal_values": [47.0, 55.0, 55.0], "r²SCAN": {"moments_and_shares": "within VASP's atomic spheres", "by_charge": {"+2": {"is_settled": false, "nearest_atoms_Å": {"Mo": [2.22, 2.24], "Si": [2.28, 2.55, 2.58, 2.59, 2.67]}, "largest_move_of_a_host_atom_Å": 1.25, "the_cell's_moment_μB": 0, "highest_filled_orbital": {"eV": -0.38, "percent_on_the_guest": 0}, "lowest_empty_orbital": {"eV": 0.2, "percent_on_the_guest": 4}}, "0": {"nearest_atoms_Å": {"Si": [2.25, 2.59, 2.61, 2.62, 2.63], "Mo": [2.33, 2.37]}, "largest_move_of_a_host_atom_Å": 1.39, "the_cell's_moment_μB": 0, "highest_filled_orbital": {"eV": -0.16, "percent_on_the_guest": 5}, "lowest_empty_orbital": {"eV": 0.27, "percent_on_the_guest": 0}}, "-2": {"nearest_atoms_Å": {"Si": [2.67, 2.7, 2.73, 2.77, 2.84, 3.1, 3.12], "Mo": [2.7, 2.72, 2.8, 2.86, 2.99]}, "largest_move_of_a_host_atom_Å": 2.94, "the_cell's_moment_μB": 0, "highest_filled_orbital": {"eV": -0.09, "percent_on_the_guest": 1}, "lowest_empty_orbital": {"eV": 0.2, "percent_on_the_guest": 1}}, "-4": {"is_settled": false, "nearest_atoms_Å": {"Si": [2.66, 2.69, 2.74, 2.78, 2.84, 2.98, 3.12], "Mo": [2.73, 2.74, 2.82, 2.88, 3.0]}, "largest_move_of_a_host_atom_Å": 2.93, "the_cell's_moment_μB": 0, "highest_filled_orbital": {"eV": 0.05, "percent_on_the_guest": 1}, "lowest_empty_orbital": {"eV": 0.4, "percent_on_the_guest": 1}}}}, "HSE06": {"moments_and_shares": "Hirshfeld's and Voronoi's, in our DFT code", "by_charge": {"+2": {"is_settled": false, "nearest_atoms_Å": {"Mo": [2.2, 2.23], "Si": [2.29, 2.54, 2.57, 2.58, 2.64]}, "largest_move_of_a_host_atom_Å": 1.24, "the_cell's_moment_μB": 0, "highest_filled_orbital": {"eV": -0.42, "percent_on_the_guest": 0}, "lowest_empty_orbital": {"eV": 0.56, "percent_on_the_guest": 4}}, "0": {"is_settled": false, "nearest_atoms_Å": {"Si": [2.25, 2.57, 2.59, 2.6, 2.61], "Mo": [2.32, 2.37]}, "largest_move_of_a_host_atom_Å": 1.38, "the_cell's_moment_μB": 0, "highest_filled_orbital": {"percent_on_the_guest": 5}, "lowest_empty_orbital": {"eV": 0.62, "percent_on_the_guest": 1}}, "-2": {"is_settled": false, "nearest_atoms_Å": {"Si": [2.33, 2.53, 2.62, 2.7, 2.74], "Mo": [2.37, 2.44]}, "largest_move_of_a_host_atom_Å": 1.63, "the_cell's_moment_μB": 0, "highest_filled_orbital": {"eV": -0.01, "percent_on_the_guest": 1}, "lowest_empty_orbital": {"eV": 0.7, "percent_on_the_guest": 1}}, "-4": {"is_settled": false, "nearest_atoms_Å": {"Si": [2.63, 2.66, 2.72, 2.76, 2.83, 2.92, 3.1], "Mo": [2.76, 2.79, 2.82, 2.92, 2.98]}, "largest_move_of_a_host_atom_Å": 2.85, "the_cell's_moment_μB": 0, "highest_filled_orbital": {"eV": -0.04, "percent_on_the_guest": 2}, "lowest_empty_orbital": {"eV": 0.71, "percent_on_the_guest": 1}}}}, "DD-RSH-CAM": {"moments_and_shares": "Hirshfeld's and Voronoi's, in our DFT code", "by_charge": {"+2": {"is_settled": false, "nearest_atoms_Å": {"Mo": [2.21, 2.23], "Si": [2.28, 2.53, 2.56, 2.58, 2.64]}, "largest_move_of_a_host_atom_Å": 1.23, "the_cell's_moment_μB": 0, "highest_filled_orbital": {"eV": -0.41, "percent_on_the_guest": 0}, "lowest_empty_orbital": {"eV": 0.35, "percent_on_the_guest": 4}}, "0": {"is_settled": false, "nearest_atoms_Å": {"Si": [2.25, 2.57, 2.6, 2.6, 2.61], "Mo": [2.32, 2.36]}, "largest_move_of_a_host_atom_Å": 1.38, "the_cell's_moment_μB": 0, "highest_filled_orbital": {"percent_on_the_guest": 5}, "lowest_empty_orbital": {"eV": 0.43, "percent_on_the_guest": 1}}, "-2": {"is_settled": false, "nearest_atoms_Å": {"Si": [2.32, 2.52, 2.62, 2.69, 2.73], "Mo": [2.36, 2.44]}, "largest_move_of_a_host_atom_Å": 1.61, "the_cell's_moment_μB": 0, "highest_filled_orbital": {"eV": -0.04, "percent_on_the_guest": 1}, "lowest_empty_orbital": {"eV": 0.52, "percent_on_the_guest": 1}}, "-4": {"is_settled": false, "nearest_atoms_Å": {"Si": [2.65, 2.67, 2.73, 2.76, 2.83, 2.97, 3.12], "Mo": [2.74, 2.75, 2.83, 2.89, 3.01]}, "largest_move_of_a_host_atom_Å": 2.91, "the_cell's_moment_μB": 0, "highest_filled_orbital": {"eV": 0.02, "percent_on_the_guest": 1}, "lowest_empty_orbital": {"eV": 0.51, "percent_on_the_guest": 1}}}}}, "structure": {"host": {"relaxed_in": "r²SCAN", "relaxed_by": "our DFT code", "cell": {"a": 4.584, "c": 6.577}, "sites": [["Mo", "3c", 0.5, 0, 0], ["Si", "6i", 0.1639, 0.3278, 0]], "starting_structure": "a calculated one from the Materials Project"}, "defect_in_r²SCAN": {"supercell_vectors_Å": [[0.0, -7.94, -6.577], [0.0, -7.94, 6.577], [-9.168, 0.0, -6.577]], "the_16_nearest_atoms_from_the_guest_by_charge_Å": {"+2, not settled": [["Mo", -1.39, -0.16, -1.73], ["Mo", 0.01, 2.08, 0.83], ["Si", -0.03, -1.7, 1.53], ["Si", 1.3, 1.43, -1.65], ["Si", 1.2, -1.58, -1.64], ["Si", 2.38, 0.68, 0.78], ["Si", -2.51, 0.6, 0.69], ["Mo", 1.17, -0.08, 2.94], ["Si", -1.23, 2.51, -1.5], ["Mo", 2.28, -2.12, 0.66], ["Mo", -2.38, -2.08, 0.69], ["Si", -1.18, -2.7, -1.56], ["Si", -1.21, 1.22, 2.88], ["Si", -0.16, -3.63, 0.47], ["Mo", 3.38, -0.05, -1.49], ["Si", -1.5, -1.44, 3.14]], "0": [["Si", 0.08, 1.7, -1.47], ["Mo", -1.25, 0.02, 1.96], ["Mo", 0.1, -2.27, -0.68], ["Si", -2.42, -0.73, -0.57], ["Si", 1.26, 1.42, 1.79], ["Si", 1.26, -1.46, 1.76], ["Si", 2.43, -0.78, -0.6], ["Mo", 1.28, -0.01, -2.81], ["Mo", -2.29, 2.0, -0.58], ["Mo", 2.39, 2.04, -0.51], ["Si", -1.11, -1.36, -2.73], ["Si", -1.08, -2.6, 1.63], ["Si", -1.13, 2.54, 1.72], ["Si", -0.08, 3.52, -0.28], ["Si", -1.42, 1.31, -3.0], ["Mo", 3.46, -0.05, 1.63]], "-2": [["Si", 1.29, -0.42, 2.3], ["Mo", 0.04, -1.13, -2.45], ["Si", 0.72, -2.55, -0.5], ["Mo", -2.48, -1.13, 0.0], ["Si", 0.12, 1.57, -2.22], ["Si", -2.28, 1.56, 0.03], ["Mo", -1.12, 0.97, 2.38], ["Si", 2.37, 1.55, 0.01], ["Mo", 2.6, -1.17, 0.16], ["Mo", 0.04, 2.99, -0.05], ["Si", -0.89, -2.82, 0.94], ["Si", -2.22, 0.25, -2.18], ["Si", 2.31, 0.25, -2.11], ["Si", -1.3, -1.41, 2.53], ["Si", 1.22, 2.17, 2.12], ["Si", -2.2, -2.35, -2.24]], "-4, not settled": [["Si", 1.28, -0.42, 2.3], ["Si", 0.77, -2.53, -0.53], ["Mo", 0.03, -1.13, -2.48], ["Mo", -2.5, -1.12, 0.02], ["Si", 0.11, 1.59, -2.23], ["Si", -2.29, 1.56, 0.02], ["Mo", -1.13, 0.99, 2.39], ["Si", 2.37, 1.56, 0.01], ["Mo", 2.63, -1.15, 0.17], ["Si", -0.8, -2.73, 0.89], ["Mo", 0.03, 3.0, -0.07], ["Si", 2.29, 0.26, -2.1], ["Si", -2.23, 0.25, -2.18], ["Si", -1.34, -1.42, 2.5], ["Si", 1.2, 2.18, 2.12], ["Si", -2.21, -2.37, -2.21]]}}}, "notes": {"on all the methods": ["Where this defect is positive or negative, the Ar atom itself probably stays neutral, and the carriers lie mostly on the host's atoms, so those levels aren't Ar's own. It wasn't tested whether the same distortion would hold them without the Ar, and no barrier to it was calculated.", "Charges from +2 to −4 were calculated, in a supercell of 72 atoms whose images lie 10.3 Å apart. There, at one mean-value k-point, away from Γ, VASP relaxed 145 defect structures with PBEsol, and then, with r²SCAN, the best at each charge that the defect held. A relaxation stops, often at its first step in the second functional, once it is predicted to gain under 4 meV more in the first or 8 meV in the second (16 after its first step), and that gain is counted. One that runs out of steps may have up to 50 meV left. The size correction (after Kumagai and Oba) uses a static permittivity of 47 to 55 by axis. That permittivity may not be converged. Of the structures in PBEsol, 96 began from random places, at charges of +2, +1, 0 and −1, and four of these came to no usable end. An earlier best structure at each such charge was also relaxed further in PBEsol, towards a tolerance of 0.2 meV. Where PBEsol left other forms near the best there, the lowest few were relaxed in r²SCAN too. Last, five in PBEsol began from the best structure of a nearby charge, which led to a lower state at a charge of −2 and −4. That stage, with its finds carried to nearby charges, lowered the first supercell's own state by 0.22 eV at +2, 0.31 eV at +1, 0.66 eV at −2 and 0.89 eV at −4. After all that, two more structures were supplied, since other runs of ours suggested a lower state or a further stable charge. At −2 and −4 there were two that we had reached by relaxations, at this charge or others, from a starting structure with the guest in a host atom's place and that atom beside it. Each was relaxed in r²SCAN in the first supercell and, if it was sound there, in the larger one, which decides. That lowered r²SCAN's own state by 0.22 eV at −2 and 0.68 eV at −4. Each form that we had reached so was also tried in PBEsol at any nearby charge where it seemed promising, and only the best were supplied.", "But for what was supplied, only its likeliest places and some random ones were calculated, so a lower one may have been missed.", "A guest that takes a host atom's site, and leaves that atom between the others, can count as this defect too, but the search often misses such forms. The values aren't compared with those of the two as separate defects, which may cost less.", "Only the nearest neighbours are listed, so longer bonds may be left out.", "Every value leaves out spin–orbit coupling, which in r²SCAN hardly changes the host's gap.", "The host was relaxed with its symmetry kept. On a coarser k-mesh that both codes took, VASP's gap with the supercell's PAW files differs from our DFT code's in HSE06 by +0.002 eV (+0.4%), and in DD-RSH-CAM by −0.005 eV (−1.4%).", "DD-RSH-CAM's share of exact exchange comes from the electronic permittivity in r²SCAN, and wasn't made self-consistent. Fitted to the screening in the random-phase approximation on r²SCAN's bands, its inverse range is 1.50 Å⁻¹.", "The search can still miss a lower structure. In 91 settled defects of a random sample, twelve further random starting structures at each charge that they held lowered the least energy at some Fermi level by over 0.1 eV in 11, in r²SCAN's first supercell. The median of those falls was 0.4 eV (17% of the gap), and the largest 1.9 eV. Counting unstable charges too, 27 of 424 states fell by over 0.1 eV. This record's search had one more round than was tested there, and how often that still misses a structure wasn't measured.", "At a charge of +2 and +1, the search's last stage replaced its earlier state, for a gain of under 0.5 eV. That earlier state could still be the lower in a larger supercell or a hybrid.", "To scale any error here, 0.1 eV is 19% of this crystal's gap in HSE06. The tests and other runs of ours that the methods' notes cite mostly used earlier builds of the programs."], "on r²SCAN": ["Aligned by the mean electrostatic potential, HSE06's valence-band top lies 0.21 eV below r²SCAN's, and its conduction-band bottom 0.16 eV above r²SCAN's, whose gap is 0.16 eV with the supercell's settings. Unless it is said below, a deep level stays put while those edges move, so its depth changes by that edge's shift.", "With r²SCAN, VASP also relaxed the states that are stable or nearly so in a larger supercell, of 162 atoms whose images lie 13.2 Å apart, and corrected them likewise. That changed their energies by −0.13 eV at +2, −0.12 eV at +1, −0.17 eV at 0, +0.05 eV at −2 and +0.03 eV at −4. In that cell they and the perfect crystal were last relaxed with four k-points in place of one, which by itself changed their energies by up to 0.03 eV. The results include those changes, while the structures and the relaxation that follows a capture are the first cell's. Any other charge takes the change of the nearest one that was repeated. Counting from the valence-band top, the first cell alone gave (+2/−2) unsettled at 0.13 eV; (−2/−4) unsettled at 0.49 eV. Not all of that is settled.", "The level (0/−2) is where those two charges cross, but the charge −1 may be stable between them, since its hole might trap itself in so polar a crystal, and no distortion that would trap it was calculated. The charge of 0 may not be stable at all, since the state at a charge of −1 may lie lower.", "At a charge of 0, it has 5 Si at 2.25 to 2.63 Å and 2 Mo at 2.33 to 2.37 Å, and one Si atom has moved 1.4 Å away from it. At a charge of +2, it has 2 Mo at 2.23 Å and 5 Si at 2.28 to 2.67 Å, and one Si atom has moved 1.2 Å away from it. At a charge of −2, it has 9 Si at 2.67 to 3.17 Å and 5 Mo at 2.70 to 2.99 Å, and one Si atom has moved 2.9 Å away from it. At a charge of −4, it has 9 Si at 2.66 to 3.17 Å and 5 Mo at 2.73 to 3.00 Å, and one Si atom has moved 2.9 Å away from it.", "The following capture's numbers are only for information, and aren't settled, since the energy of one of its two charges isn't. At a charge of +2 the defect can capture an electron from the conduction-band bottom, which frees 0.39 eV. The atoms then move, by 1.4 amu^½ Å in mass-weighted distance, and give 0.20 eV to phonons, so the emission peaks at 0.19 eV. Of that relaxation, 0.04 eV is the correction for the cell's size, mostly for the ions' polarisation beyond it. The motion and its forces are only those within the cell. By the forces that set off that motion, the phonons' mean energy is 30 meV, and so the Huang–Rhys factor is 6.5. That makes the band 0.18 eV wide at half its height in the cold, and 0.25 eV at 300 K. The two states' parabolas cross 0.05 eV up, which is the classical barrier to capture without light. Any error in HSE06's gap passes into these energies. This capture is at the level (+2/+1), 0.15 eV above the valence-band top and 0.39 eV below the conduction-band bottom. That isn't among the levels above, since the state at a charge of +1 misses being stable by 0.00 eV where it comes nearest. In that state, with one unpaired electron, it has 2 Mo at 2.25 to 2.32 Å and 5 Si at 2.26 to 2.63 Å, and one Si atom has moved 1.3 Å away from it.", "These further numbers aren't settled. States at a charge of −1 and −3 aren't counted, since a carrier might trap itself more deeply. If they are counted, then by r²SCAN's own states, at +2, +1, 0, −1, −2, −3 and −4, (−3/−4) lies 0.74 eV inside the valence band, and the metastable (−1/−2) lies 0.15 eV above the valence-band top. A carrier in a wide orbital is counted from its band edge there, and moves with it from r²SCAN to HSE06. The energy of so spread an electron depends on the cell. At its one k-point, the perfect crystal's lowest empty level lies 0.42 eV above the conduction-band bottom.", "At a charge of +2, but for the move of the valence-band top to HSE06's, holes are bound hardly more deeply than in the perfect crystal, if at all, and may lie on the host. So that charge isn't counted. At a charge of −4, but for the move of the conduction-band bottom to HSE06's, electrons are bound hardly more deeply than in the perfect crystal, if at all, and may lie on the host. So that charge isn't counted. Whether a charge more positive than 0 is stable isn't known, since that turns on an energy that this method can't give. Whether a charge more negative than −2 is stable isn't known, since that turns on an energy that this method can't give.", "These numbers aren't settled, and are only for information. With the Fermi level at the valence-band top, the formation energy came out at 14.58 eV at a charge of +2, 14.73 eV at +1 and 16.25 eV at −4. Counted from the valence-band top, the runs put the level (+2/0) at 0.15 eV and the level (−2/−4) at 0.48 eV.", "The chemical potentials rest on energies at 0 K in r²SCAN, by our DFT code, of the elements, the host and any competing phases, each relaxed within its symmetry and searched for lower magnetic states in small cells. Those phases were picked from lists of known and predicted crystals by earlier calculations and learned potentials' estimates, so one may have been missed. Unmeasured cells that seem to be only the host with a little of the guest weren't counted.", "At a charge of −2 and −4 it has in effect taken one Si's site in the first supercell, so the atom without a site is the host's."], "on HSE06": ["Our DFT code then relaxed the perfect cell and nine of the defect's structures in HSE06, on the same lattice. The perfect cell's atoms hardly moved. The valence-band top and the gap of 0.54 eV are HSE06's by our DFT code for the crystal's own cell, whose atoms were relaxed likewise, but on a k-mesh and with its symmetry kept. That hardly changed the gap.", "The study in r²SCAN has these doubts. At a charge of +2, but for the move of the valence-band top to HSE06's, holes are bound hardly more deeply than in the perfect crystal, if at all, and may lie on the host. So that charge isn't counted. At a charge of −4, but for the move of the conduction-band bottom to HSE06's, electrons are bound hardly more deeply than in the perfect crystal, if at all, and may lie on the host. So that charge isn't counted. Whether a charge more positive than 0 is stable isn't known, since that turns on an energy that this method can't give. Whether a charge more negative than −2 is stable isn't known, since that turns on an energy that this method can't give. The hybrid started only from what was supplied, and from that study's structures, so a level beside a charge of +2 and −4 isn't settled here either.", "At each structure's end our DFT code searched for a lower electronic state, with the net spin free. The atoms were held in that search, so it can miss a state that is lower only once they have moved. For the states that count it found none more than 0.03 eV lower.", "Last, this hybrid relaxed the defect straight from each supplied structure. At −4 that gave the state that counts, whose gain on relaxing is from there. At −2 that gave no clearly lower state that is counted.", "With r²SCAN, VASP also relaxed the states that are stable or nearly so in a larger supercell, of 162 atoms whose images lie 13.2 Å apart, and corrected them likewise. That changed their energies by −0.13 eV at +2, −0.12 eV at +1, −0.17 eV at 0, +0.05 eV at −2 and +0.03 eV at −4. In that cell they and the perfect crystal were last relaxed with four k-points in place of one, which by itself changed their energies by up to 0.03 eV. HSE06 wasn't run in that cell, and its energies at those charges are given the same changes. Any other charge takes the change of the nearest one that was repeated. But the hybrid's state takes −0.23 eV at −2 instead, which is r²SCAN's change for another of its structures or spins.", "As the Fermi level rises through the gap, the defect's charge seems to go from +2 to 0, then −2, then −4. (+2/0) isn't settled, and came out 0.17 eV above the valence-band top and 0.37 eV below the conduction-band bottom. It takes more than one electron at once, but there the charge +1 lies 0.02 eV higher, so near that a negative U isn't shown. (0/−2) isn't settled: at a charge of −1, its hole might trap itself in so polar a crystal, and no distortion that would trap it was calculated. Whatever that state's energy, the charges 0 and −2 cross 0.32 eV above the valence-band top and 0.22 eV below the conduction-band bottom. The charge of 0 may not be stable at all, since the state at a charge of −1 may lie lower. (−2/−4) isn't settled: at a charge of −3, its hole might trap itself in so polar a crystal, and no distortion that would trap it was calculated. Whatever that state's energy, the charges −2 and −4 cross 0.38 eV above the valence-band top and 0.16 eV below the conduction-band bottom. The charge of −2 may not be stable at all, since the state at a charge of −3 may lie lower.", "Counting from the valence-band top, the study from r²SCAN's energies, in the same gap, has (+2/0) at 0.15 eV; (0/−2) unsettled at 0.20 eV; (−2/−4) unsettled at 0.48 eV. Not all of that study's levels are settled.", "At a charge of 0, it has 5 Si at 2.25 to 2.61 Å and 2 Mo at 2.32 to 2.37 Å, and one Si atom has moved 1.4 Å away from it. At a charge of +2, it has 2 Mo at 2.21 Å and 5 Si at 2.29 to 2.64 Å, and one Si atom has moved 1.2 Å away from it. At a charge of −2, it has 5 Si at 2.33 to 2.74 Å and 2 Mo at 2.37 to 2.44 Å, and one Si atom has moved 1.6 Å away from it. At a charge of −4, it has 9 Si at 2.63 to 3.18 Å and 5 Mo at 2.76 to 2.98 Å, and one Si atom has moved 2.8 Å away from it.", "The defect's own relaxation in HSE06 gained 0.02 eV at +2, 0.01 eV at +1, 0.02 eV at 0, 0.02 eV at −2 and 0.07 eV at −4.", "The following capture's numbers are only for information, and aren't settled, since one of its two states isn't counted as stable. At a charge of +2 the defect can capture an electron from the conduction-band bottom, which frees 0.35 eV. The atoms then move, by 1.2 amu^½ Å in mass-weighted distance, and give 0.17 eV to phonons, so the emission peaks at 0.18 eV. Of that relaxation, 0.03 eV is the correction for the cell's size, mostly for the ions' polarisation beyond it. The motion and its forces are only those within the cell. By the forces that set off that motion, the phonons' mean energy is 34 meV, and so the Huang–Rhys factor is 5.0. That makes the band 0.18 eV wide at half its height in the cold, and 0.23 eV at 300 K. The two states' parabolas cross 0.05 eV up, which is the classical barrier to capture without light. Any error in HSE06's gap passes into these energies. This capture is at the level (+2/+1), 0.19 eV above the valence-band top and 0.35 eV below the conduction-band bottom. That isn't among the levels above, since the state at a charge of +1 misses being stable by 0.02 eV where it comes nearest. In that state, with one unpaired electron, it has 2 Mo at 2.24 to 2.31 Å and 5 Si at 2.26 to 2.61 Å, and one Si atom has moved 1.3 Å away from it.", "That near the valence-band top, and at so high a charge, (+2/0) may not lie in the gap at all, given the error of the correction for the cell's size.", "These further numbers aren't settled. States at a charge of −1 and −3 aren't counted, since a carrier is held only weakly or loosely, and a distortion that wasn't calculated might trap it. If they are counted, then by HSE06's own states, at +2, +1, 0, −1, −2, −3 and −4, (−3/−4) lies 0.29 eV inside the valence band, the metastable (−1/−2) lies 0.23 eV below the conduction-band bottom, the uncounted state at a charge of −3 misses being stable by 0.67 eV and the uncounted state at a charge of −1 misses being stable by 0.01 eV. The energy of so spread an electron depends on the cell. At its one k-point, the perfect crystal's lowest empty level lies 0.42 eV above the conduction-band bottom, and the electron gains up to 0.14 eV by exchange with itself.", "At a charge of −4 it has in effect taken one Si's site in the first supercell, so the atom without a site is the host's."], "on DD-RSH-CAM": ["Our DFT code then relaxed the perfect cell and nine of the defect's structures in DD-RSH-CAM, on the same lattice. The perfect cell's atoms hardly moved. The valence-band top and the gap of 0.36 eV are DD-RSH-CAM's by our DFT code for the crystal's own cell, whose atoms were relaxed likewise, but on a k-mesh and with its symmetry kept. That hardly changed the gap. DD-RSH-CAM's share of exact exchange falls from 100% at short range to 4% at long range, which is the inverse of the crystal's electronic permittivity, and is half way between at 0.3 Å. Where a band edge is made of d levels whose shell isn't full, DD-RSH-CAM's gap can be far too wide: by 1 to 3 eV in the monoxides from MnO to NiO (Liu et al., 2020, J. Phys.: Condens. Matter 32, 015502). In our tests it is 0.7 eV too wide in TiO₂, whose shell is empty, and in LiCoO₂, whose cobalt has no moment, it is 6.5 eV where HSE06 gives 4.2.", "The study in r²SCAN has these doubts. At a charge of +2, but for the move of the valence-band top to HSE06's, holes are bound hardly more deeply than in the perfect crystal, if at all, and may lie on the host. So that charge isn't counted. At a charge of −4, but for the move of the conduction-band bottom to HSE06's, electrons are bound hardly more deeply than in the perfect crystal, if at all, and may lie on the host. So that charge isn't counted. Whether a charge more positive than 0 is stable isn't known, since that turns on an energy that this method can't give. Whether a charge more negative than −2 is stable isn't known, since that turns on an energy that this method can't give. The hybrid started only from what was supplied, and from that study's structures, so a level beside a charge of +2 and −4 isn't settled here either.", "At each structure's end our DFT code searched for a lower electronic state, with the net spin free. The atoms were held in that search, so it can miss a state that is lower only once they have moved. For the states that count it found none more than 0.03 eV lower.", "Last, this hybrid relaxed the defect straight from each supplied structure. At −4 that gave the state that counts, whose gain on relaxing is from there. At −2 that gave no clearly lower state that is counted.", "With r²SCAN, VASP also relaxed the states that are stable or nearly so in a larger supercell, of 162 atoms whose images lie 13.2 Å apart, and corrected them likewise. That changed their energies by −0.13 eV at +2, −0.12 eV at +1, −0.17 eV at 0, +0.05 eV at −2 and +0.03 eV at −4. In that cell they and the perfect crystal were last relaxed with four k-points in place of one, which by itself changed their energies by up to 0.03 eV. DD-RSH-CAM wasn't run in that cell, and its energies at those charges are given the same changes. Any other charge takes the change of the nearest one that was repeated. But the hybrid's state takes −0.23 eV at −2 instead, which is r²SCAN's change for another of its structures or spins.", "As the Fermi level rises through the gap, the defect's charge seems to go from +2 to 0, then −2, then −4. (+2/0) isn't settled, and came out 0.05 eV above the valence-band top and 0.31 eV below the conduction-band bottom. It takes more than one electron at once, but there the charge +1 lies 0.01 eV higher, so near that a negative U isn't shown. (0/−2) isn't settled: at a charge of −1, its hole might trap itself in so polar a crystal, and no distortion that would trap it was calculated. Whatever that state's energy, the charges 0 and −2 cross 0.22 eV above the valence-band top and 0.14 eV below the conduction-band bottom. The charge of 0 may not be stable at all, since the state at a charge of −1 may lie lower. (−2/−4) isn't settled: at a charge of −3, its hole might trap itself in so polar a crystal, and no distortion that would trap it was calculated. Whatever that state's energy, the charges −2 and −4 cross 0.31 eV above the valence-band top and 0.05 eV below the conduction-band bottom. The charge of −2 may not be stable at all, since the state at a charge of −3 may lie lower.", "Counting from the valence-band top, the study from r²SCAN's energies, in HSE06's gap of 0.5 eV, has (+2/0) at 0.15 eV; (0/−2) unsettled at 0.20 eV; (−2/−4) unsettled at 0.48 eV. That puts (+2/0) 0.39 eV below HSE06's conduction-band bottom. Not all of that study's levels are settled.", "At a charge of 0, it has 5 Si at 2.25 to 2.61 Å and 2 Mo at 2.32 to 2.36 Å, and one Si atom has moved 1.4 Å away from it. At a charge of +2, it has 2 Mo at 2.22 Å and 5 Si at 2.28 to 2.64 Å, and one Si atom has moved 1.2 Å away from it. At a charge of −2, it has 5 Si at 2.32 to 2.73 Å and 2 Mo at 2.36 to 2.44 Å, and one Si atom has moved 1.6 Å away from it. At a charge of −4, it has 9 Si at 2.65 to 3.17 Å and 5 Mo at 2.74 to 3.01 Å, and one Si atom has moved 2.9 Å away from it.", "The defect's own relaxation in DD-RSH-CAM gained 0.02 eV at +2, 0.01 eV at +1, 0.02 eV at 0, 0.02 eV at −2 and 0.02 eV at −4.", "That near the valence-band top, and at so high a charge, (+2/0) may not lie in the gap at all, given the error of the correction for the cell's size.", "These further numbers aren't settled. States at a charge of −1 and −3 aren't counted, since a carrier is held only weakly or loosely, and a distortion that wasn't calculated might trap it. If they are counted, then by DD-RSH-CAM's own states, at +2, +1, 0, −1, −2, −3 and −4, (−3/−4) lies 0.24 eV inside the valence band, the metastable (−1/−2) lies 0.16 eV below the conduction-band bottom, the uncounted state at a charge of −3 misses being stable by 0.55 eV and the uncounted state at a charge of −1 misses being stable by 0.02 eV. The energy of so spread an electron depends on the cell. At its one k-point, the perfect crystal's lowest empty level lies 0.40 eV above the conduction-band bottom, and the electron gains up to 0.08 eV by exchange with itself.", "At a charge of −4 it has in effect taken one Si's site in the first supercell, so the atom without a site is the host's."]}, "run_times": ["HSE06 single point, with a search for lower states, in our DFT code, 2 runs (72 to 73 atoms): 232 to 599 s each on 8 vCPUs (AMD EPYC, Intel Xeon).", "HSE06 relaxation, with a search for lower states, in our DFT code, 9 runs (72 to 73 atoms): 132 to 2,282 s each on 8 vCPUs (AMD EPYC, Intel Xeon).", "HSE06 band edges of the host in our DFT code, 2 runs (9 atoms): 13 s each on 16 vCPUs (AMD EPYC, Intel Xeon).", "HSE06 relaxation of the host's own cell in our DFT code (9 atoms): 14 s on 8 vCPUs (AMD EPYC).", "DD-RSH-CAM single point, with a search for lower states, in our DFT code (72 atoms): 350 s on 8 vCPUs (Intel Xeon).", "DD-RSH-CAM relaxation, with a search for lower states, in our DFT code, 8 runs (72 to 73 atoms): 258 to 1,538 s each on 8 vCPUs (AMD EPYC, Intel Xeon).", "DD-RSH-CAM band edges of the host in our DFT code, 2 runs (9 atoms): 18 to 73 s each on 16 vCPUs (Intel Xeon).", "DD-RSH-CAM relaxation of the host's own cell in our DFT code (9 atoms): 30 s on 8 vCPUs (Intel Xeon).", "HSE06 relaxation, with a search for lower states, in our DFT code, 2 runs (73 atoms): 16 s each on one H100.", "DD-RSH-CAM relaxation, with a search for lower states, in our DFT code, 2 runs (73 atoms): 32 to 64 s each on one H100.", "HSE06 single point of a reference in our DFT code (1 atoms): 5 s on 8 vCPUs (AMD EPYC).", "r²SCAN single point, with a search for lower states, in our DFT code, 5 runs (72 to 73 atoms): 38 to 292 s each on 8 vCPUs (AMD EPYC, AMD EPYC 9755, Intel Xeon).", "r²SCAN single point of a reference in our DFT code (1 atoms): 17 s on 8 vCPUs (Intel Xeon)."]}